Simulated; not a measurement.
{"formula": "Al2O3", "space_group": "R-3c", "property": "the band gap as a Kohn–Sham gap plus an explicit derivative discontinuity", "method": {"name": "the GLLB-SC potential, starting from the crystal as relaxed in r²SCAN", "program": "GPAW 26.7.0", "run_in": "GLLB-SC", "in_general": "Kuisma and colleagues' potential (2010) models exact exchange, and jumps when an electron is added. It runs self-consistently on the ground state's structure, in any antiferromagnetic order, without spin–orbit coupling. Against measured gaps (Tran and Blaha's list, 2017), at measured cells, ours err by 0.35 eV without bias for 29 common s–p semiconductors. They average 0.8 eV too high for 19 wide-gap insulators, and 0.9 too low for four copper(I) compounds. GPAW gives the levels and the discontinuity, and our own scripts find the band edges. Any check in JDFTx uses pseudopotentials from an atomic solver of our own, since it can't read GPAW's files."}, "structure": {"cell": {"a": 4.759, "c": 12.995}, "sites": [["Al", "12c", 0, 0, 0.1481], ["O", "18e", 0.3064, 0, 0.25]], "relaxed_in": "r²SCAN", "starting_structure": "a measured one from the Crystallography Open Database"}, "values": {"band_gap_in_GLLB-SC_in_eV": 9.74, "excess_of_the_least_direct_gap_over_the_band_gap_in_GLLB-SC_in_eV": 0}, "notes_on_the_results": {"notes": ["Band gap in GLLB-SC, by GPAW, on the structure that r²SCAN gave: 9.74 eV, direct, at Γ.", "The Kohn–Sham levels lie 7.23 eV apart, and the derivative discontinuity raises the empty ones by 2.51 eV.", "Band gap in r²SCAN itself, by our DFT code in the ground state: 7.14 eV, direct, at Γ."]}, "run_times": {"this_calculation": ["GPAW, GLLB-SC ground state and band-edge search (10 atoms, 100 k-points): 58 s on 16 vCPUs (AMD EPYC)."]}}